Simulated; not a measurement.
{"formula": "Co(SO4)F", "space_group": "P-1", "property": "lattice thermal conductivity", "of": {"temperature_K": 600}, "method": {"name": "the phonons' Boltzmann equation with three-phonon, four-phonon and isotope scattering but none by spins, and wave-like tunnelling between branches, on forces from r²SCAN+U", "program": "The DFT code, phono3py 4.13 and FourPhonon 1.3, with our own scripts for the force constants", "known_error": "In our test of r²SCAN near 300 K on 7 crystals with such strongly damped phonons, it was typically a factor of 1.4 from the measured value, and mostly too low. None of those was a metal or a magnet, or held hydrogen."}, "notes": ["The crystal is taken as perfectly ordered, and any mixing of its elements on one kind of site, as in a solid solution, would usually lower the conductivity, and greatly if their masses differ widely.", "The conductivity is a mean over directions, for the perfect lattice as it is at 0 K, whether or not that survives to this temperature.", "The force constants were fitted to the forces in 70 randomly displaced supercells, with Born charges found by perturbation theory with PBEsol+U, on the crystal as relaxed in that, with a U of 3.32 eV on Co.", "The forces are those of the antiferromagnetic state that was calculated, at 0 K. Heat that the spins carry is left out, and so is their scattering of phonons. That scattering would lower the lattice's part, above all where the spins are disordered. In our test at 300 K, MnF₂, MnO and MnTe, and NiO and Fe₂O₃ with a U, came out at 0.7 to 1.4 times their measured conductivities, but Cr₂O₃ at 3.4 times.", "The strongest bonds set the cubic forces' share, which says little of a loosely held atom.", "The carriers' medians are weighted by the heat that each mode carries, and that of the free path needn't be the product of the other two. These medians follow whichever modes still carry the heat, so more scattering can raise them.", "Branches are counted from the lowest at each wavevector.", "The phonons' mesh has 567 wavevectors, and a listed mode's share of the heat is that of all its equivalent wavevectors together. The modes nearest Γ also stand for the longer waves that the mesh misses, so their shares, and those of the lowest frequencies, depend on the mesh. The four-phonon rates are sampled at random, so the lifetime and share of a mode that is scattered mostly that way can be far off.", "Tunnelling between branches is in the conductivity, and is left out of the shares of the heat and of the medians.", "An element's sites are numbered in the order in which the structure lists them.", "The heat capacity and the diffusivity too are the vibrations' alone.", "Wavevectors q are in the reciprocal axes of the conventional cell.", "The remaining notes are on the crystal's structure and ground state.", "In our tests on oxides, the gap in r²SCAN with a U missed measured ones by 0.5 eV on average, and was about as often too wide as too narrow.", "r²SCAN+U can choose the wrong magnetic order, or give one to a crystal that really has none."], "caution": "Some of these results are doubtful; see the notes after them.", "values": {"conductivity_W_per_m_K": 1.8, "conductivity_by_axis_W_per_m_K": {"a": 1.6, "b": 1.7, "c": 2.0}, "principal_conductivities_W_per_m_K": [1.6, 1.7, 2.1], "isotopically_pure_conductivity_W_per_m_K": 1.8, "conductivity_in_100_nm_grains_W_per_m_K": 1.7, "conductivity_by_axis_within_one_100_nm_grain_W_per_m_K": {"a": 1.6, "b": 1.6, "c": 1.9}, "frequency_below_which_heat_is_carried_in_100_nm_grains_cm-1": {"50%": 83, "90%": 346}, "percent_of_heat_by_the_lowest_three_branches_in_100_nm_grains": 61, "lattice_thermal_diffusivity_mm2_per_s": 0.6, "isochoric_heat_capacity_MJ_per_m3_K": 3.01, "heat_carriers": {"median_free_path_nm": 3.4, "median_speed_km_per_s": 2.8, "median_lifetime_ps": 1.1, "percent_of_heat_capacity_that_carries_half_the_heat": 1.8}, "frequency_below_which_heat_is_carried_cm-1": {"50%": 78, "90%": 332}, "percent_of_heat_by_frequency_cm-1": {"0 to 50": 27, "50 to 100": 34, "100 to 150": 13, "150 to 200": 5, "200 to 250": 5, "250 to 300": 4, "300 to 350": 3, "350 to 400": 2, "400 to 450": 1, "450 to 500": 1, "over 500": 5}, "percent_of_heat_by_branch": {"1": 22, "2": 31, "3": 11, "4": 6, "5": 2, "6": 2, "7 to 42": 26}, "modes_that_carry_the_most_heat": [{"branch": 2, "at": "q = (0, 0, 1/7)", "equivalent_wavevectors": 2, "frequency_cm-1": 32, "speed_km_per_s": 4.4, "lifetime_ps": 9.2, "percent_of_heat": 2.2}, {"branch": 1, "at": "q = (0, 1/9, 1/9)", "equivalent_wavevectors": 2, "frequency_cm-1": 21, "speed_km_per_s": 2.9, "lifetime_ps": 18, "percent_of_heat": 1.9}, {"branch": 1, "at": "q = (1/9, 0, 0)", "equivalent_wavevectors": 2, "frequency_cm-1": 16, "speed_km_per_s": 2.7, "lifetime_ps": 15, "percent_of_heat": 1.5}, {"branch": 2, "at": "q = (0, 1/9, 1/9)", "equivalent_wavevectors": 2, "frequency_cm-1": 25, "speed_km_per_s": 3.1, "lifetime_ps": 11, "percent_of_heat": 1.4}, {"branch": 2, "at": "q = (1/9, 0, 1/7)", "equivalent_wavevectors": 2, "frequency_cm-1": 31, "speed_km_per_s": 3.3, "lifetime_ps": 8.4, "percent_of_heat": 1.2}, {"branch": 3, "at": "q = (0, 1/9, −2/63)", "equivalent_wavevectors": 2, "frequency_cm-1": 48, "speed_km_per_s": 5.5, "lifetime_ps": 2.9, "percent_of_heat": 1.1}, {"branch": 3, "at": "q = (1/9, 1/9, 1/9)", "equivalent_wavevectors": 2, "frequency_cm-1": 50, "speed_km_per_s": 4.9, "lifetime_ps": 3.6, "percent_of_heat": 1.1}, {"branch": 2, "at": "q = (0, 1/9, −2/63)", "equivalent_wavevectors": 2, "frequency_cm-1": 31, "speed_km_per_s": 3.4, "lifetime_ps": 5.7, "percent_of_heat": 0.9}], "heat_capacity_weighted_anharmonic_linewidth_percent_of_frequency": 6.9, "that_linewidth_without_four_phonon_scattering_percent": 4.4, "cubic_forces_at_classical_thermal_displacements_percent_of_harmonic": 20, "four_phonon_percent_of_heat_carrying_phonons_scattering": 38, "tunnelling_percent_of_conductivity": 33}, "structure": {"cell": {"a": 5.144, "b": 5.161, "c": 7.474, "alpha": 66.29, "beta": 67.67, "gamma": 81.61}, "sites": [["Co", "1a", 0, 0, 0], ["Co", "1g", 0, 0.5, 0.5], ["S", "2i", 0.3328, 0.0806, 0.2503], ["O", "2i", 0.2647, 0.2184, 0.4002], ["O", "2i", 0.1299, 0.1756, 0.1382], ["O", "2i", 0.3814, 0.8361, 0.9018], ["O", "2i", 0.3176, 0.7691, 0.3615], ["F", "2i", 0.0823, 0.3375, 0.749]], "relaxed_in": "r²SCAN+U (U = 2.3 eV on Co)", "starting_structure": "a calculated one from the Open Quantum Materials Database"}, "ground_state": {"method": "r²SCAN+U", "program": "dft", "energy_above_hull_meV_per_atom": 32, "magnetic_order": "antiferromagnetic", "kind_of_order_is_decided_in_this_method": false}, "notes_on_the_results": {"notes": ["Those differ slightly, which adds to the error of any difference between the runs, and can by itself fail a check.", "The direction of the lowest principal value lies 21° from a.", "The conductivity would be 59% higher without four-phonon scattering, and 1% lower in the relaxation-time approximation.", "Our own correction for the longest sound waves, which phono3py's mesh samples poorly, gives 7% of the conductivity.", "The grains' walls are taken to scatter every phonon. The conductivity in grains includes 0.60 W/(m K) of tunnelling, which was calculated again with the walls' scattering added to the modes' widths. The values by axis within one grain include tunnelling.", "Tunnelling isn't calculated again for the mean values without four-phonon scattering and with one isotope of each element, but is held at 0.60 W/(m K).", "By the fitted force constants, the lowest optical mode at Γ is 60 cm⁻¹, with 83% of its kinetic energy on O (32% on O1 and 30% on O3) and 11% on S; and the lowest mode of the waves that double the cell, at q = (1/2, 0, 0), is 62 cm⁻¹, with 47% of its kinetic energy on Co (30% on Co2 and 17% on Co1), 32% on O (12% on O1) and 12% on F. A mode can be low because its atoms are heavy, so these shares needn't show which atom is held most loosely.", "At 600 K its phonons are strongly damped. Heat then also shifts their frequencies, which is left out, and can change the value by a third or more.", "A separate calculation of its harmonic spectrum, by frozen waves, found no imaginary mode at its own wavevectors.", "The remaining notes are on the crystal's structure and ground state.", "The crystal's relaxation moved far from the starting structure.", "The crystal's structure is within 0.1 Å of space group C2/c."]}, "run_times": {"this_property": ["Drawing of randomly displaced supercells: 3 s on 4 vCPUs (AMD EPYC).", "r²SCAN+U single point, 73 runs (spin-polarised): from 50 s (84 atoms, 2×2×2 k-mesh) to 9.3 min (140 atoms, 18 k-points) on 16 vCPUs (AMD EPYC), summing to 3.1 h.", "r²SCAN+U single point, with its SCF unconverged (140 atoms, 9 k-points, spin-polarised): 57 min on 16 vCPUs (AMD EPYC).", "r²SCAN+U single point (140 atoms, 9 k-points, spin-polarised): 3.3 h on 32 vCPUs (AMD EPYC).", "PBEsol+U single point, 3 runs (28 atoms, spin-polarised): from 12 s (48 k-points) to 34 s (192 k-points) on 16 vCPUs (AMD EPYC), summing to 60 s.", "PBEsol+U search for the lowest filling of the orbitals (28 atoms, 8 k-points, spin-polarised, light settings): 91 s on 4 vCPUs (AMD EPYC).", "PBEsol+U relaxation, 2 runs (28 atoms, spin-polarised): 24 s (120 k-points, 2 steps) and 43 s (64 k-points, 9 steps) on 16 vCPUs (AMD EPYC).", "PBEsol+U single point with band energies, 2 runs (28 atoms, 120 k-points, spin-polarised): 22 s (bands at 7 k-points) and 46 s (bands at 197 k-points) on 16 vCPUs (AMD EPYC).", "PBEsol+U DFPT permittivity and Born charges with their ground state (28 atoms, 80 k-points, further k-points of its own for the field's response, spin-polarised): 4.6 min on 16 vCPUs (AMD EPYC).", "phono3py and FourPhonon, phonon Boltzmann transport with three-phonon scattering and randomly sampled four-phonon processes, after a fit of force constants to given forces (14 atoms, 567 three-phonon q-points): 8.8 min on 16 vCPUs (AMD EPYC).", "Together these used 176 vCPU-hours."]}}